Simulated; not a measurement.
{"formula": "Sr5BiP2", "space_group": "I4/mcm", "property": "magnetic ground state among collinear orders", "method": {"name": "r²SCAN+rVV10", "program": "dft", "known_error": "On insulators without a U in our tests, it told rightly whether a magnet has a net moment or is an antiferromagnet in 124 of 135, missed measured ordered moments by 0.4 μB on average, and gave an order to 9 of 22 that really have none. Its competing phases and elements may have used any of our builds. Put on one zero, their energies agreed within 0.13 meV per atom in nine of ten, but about one magnetic run in fifty ended in another state."}, "notes": ["The moments are spins alone, and a site's is that within a sphere whose radius is about 0.4 of its atom's shortest bond.", "A label such as Sr2 counts that element's sites, in the structure's order.", "The values leave out spin–orbit coupling.", "Without spin–orbit coupling, the gap in r²SCAN+rVV10 of a compound of Pb, Bi or Po can be far wider than the real one, as it is in PbTe and Bi₂Te₃."], "caution": "Some of these results are doubtful; see the notes after them.", "structure": {"cell": {"a": 8.441, "c": 14.587}, "sites": [["Sr", "4c", 0, 0, 0], ["Sr", "16l", 0.1507, 0.6507, 0.1312], ["Bi", "4a", 0, 0, 0.25], ["P", "8h", 0.3421, 0.8421, 0]], "relaxed_in": "r²SCAN+rVV10", "starting_structure": "a guess, made by putting other elements into another crystal's structure, and relaxing or resizing it with learned potentials"}, "values": {"magnetic_order": "antiferromagnetic", "kind_of_order_is_decided_in_this_method": true, "net_moment_μB_per_formula_unit": 0.0, "site_moments_μB": {"Sr2": [0.03, -0.03], "P": [0.01, -0.01, 0.0]}, "list_of_orders": [{"order": "the ground state's order (spins opposed in none of the Sr2–Sr2 pairs at 3.83 Å and half at 4.20 Å)", "energy_meV_per_magnetic_atom": -5.9}, {"order": "spins opposed in half of the Sr2–Sr2 pairs at 3.83 Å and half at 4.20 Å", "energy_meV_per_magnetic_atom": -4.0}, {"order": "spins opposed in all of the Sr2–Sr2 pairs at 3.83 Å and none at 4.20 Å", "energy_meV_per_magnetic_atom": -3.5}, {"order": "spins opposed in all of the Sr2–Sr2 pairs at 3.83 Å and all at 4.20 Å", "energy_meV_per_magnetic_atom": -1.9}, {"order": "parallel spins", "energy_meV_per_magnetic_atom": 0}]}, "ground_state": {"method": "r²SCAN+rVV10", "program": "dft", "energy_above_hull_meV_per_atom": 0}, "notes_on_the_results": {"notes": ["By their coarse meshes of k-points, the list's energies can be several meV off.", "Spins are parallel out to 3.83 Å, and opposed in half of the Sr2–Sr2 pairs at 4.20 Å and in none at 4.30 Å. Each spin is spread over several atoms or lies between them. The spin density's absolute value adds up to 0.91 μB per formula unit, and the moments within atomic spheres, without their signs, to 0.14. The state that counts as parallel spins has a net moment of 1.00 μB per formula unit.", "This is the lowest state found from 18 collinear starts. The list's distances and energies, per magnetic atom, are from rougher runs with fewer k-points, on the structure relaxed from parallel spins. With the full k-points, and relaxed only where that promised a gain, this state lies 5.8 meV per magnetic atom below parallel spins. Relaxing this order promised next to no gain, so its structure is the one to which the parallel start relaxed. Most of the moment lies outside the spheres of the atoms that count as magnetic, so these energies aren't couplings between those atoms' spins. The list leaves out the starts that lost their opposed spins, or that were compared only on other k-points, and some higher states. The atoms that count as magnetic here are 4/5 of the Sr.", "The ground state's band edges weren't searched for again with spin–orbit coupling, so its gap with that may be too wide."]}}